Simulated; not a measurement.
{"formula": "Sc4MgRh2Cu", "space_group": "R-3m", "property": "relaxed structure and formation energy", "method": {"name": "r²SCAN", "program": "dft", "known_error": "On alloys and other crystals with few anions or none in our tests, it missed measured formation enthalpies by 0.05 eV per atom and volumes by 1.5% on average. Its competing phases and elements may have used any of our builds. Put on one zero, their energies agreed within 0.13 meV per atom in nine of ten, but about one magnetic run in fifty ended in another state."}, "notes": ["A learned potential took the relaxation's first steps, and DFT finished it. No distortion of lower symmetry was looked for, except any that an order of spins or orbitals brings, so the crystal may be unstable against one.", "The hull is built from a list of measured and predicted phases of these elements, in the same method. Most of those were relaxed by a learned potential and then loosely by DFT, which in a few left the potential's cell as it was.", "In our tests the cohesive energies of 22 transition metals missed by 0.4 eV per atom on average, and a compound carries its elements' errors in proportion.", "The states at the Fermi level are averaged over about 0.1 eV.", "A label such as Sc1 counts that element's sites, in the structure's order.", "The formation energy is relative to hcp Sc (ferromagnetic in r²SCAN, unlike the real metal; the moments lower that metal by about 40 meV per Sc atom), hcp Mg, fcc Rh and fcc Cu.", "Our list of phases has no other structure of this formula, so none was compared."], "values": {"formation_energy_eV_per_atom": -0.568, "energy_above_hull_meV_per_atom": 49, "cohesive_energy_eV_per_atom": 4.64, "band_gap_eV": 0.0, "states_at_fermi_level_per_eV_per_atom": 0.69, "unenhanced_sommerfeld_coefficient_mJ_per_K2_per_mol_of_atoms": 1.62, "density_g_per_cm3": 5.51, "volume_Å3_per_atom": 17.85, "magnetic_order": "none", "dimensions_of_bonding": 3, "is_polar": false, "nearest_neighbours_Å": {"Sc–Cu": 2.73, "Sc–Rh": 2.79, "Sc–Mg": 2.9}, "neighbours": {"Sc1": "4 Rh (1 at 2.81 and 3 at 2.91 Å), 3 Cu at 2.81 Å, 1 Mg at 2.98 Å and 6 Sc (3 at 3.17 and 3 at 3.28 Å)", "Sc2": "1 Cu at 2.73 Å, 4 Rh (3 at 2.79 and 1 at 2.94 Å), 3 Mg at 2.90 Å and 6 Sc (3 at 3.28 and 3 at 3.46 Å)", "Mg": "8 Sc (6 at 2.90 and 2 at 2.98 Å) and 6 Rh at 3.26 Å", "Rh": "8 Sc at 2.79 to 2.94 Å and 3 Mg at 3.26 Å", "Cu": "8 Sc (2 at 2.73 and 6 at 2.81 Å) [cube]"}, "shortest_distances_of_other_pairs_Å": {"Rh–Cu": 3.33}, "lowest_mixture_of_other_formulas": [{"formula": "ScRh", "space_group": "Pm-3m", "share_of_atoms": 0.5, "formation_energy_eV_per_atom": -1.075, "structure_is_from": "the Materials Project"}, {"formula": "Sc2Mg2Cu", "space_group": "I4/mmm", "share_of_atoms": 0.312, "formation_energy_eV_per_atom": -0.134, "structure_is_from": "Alexandria"}, {"formula": "Sc2Cu", "space_group": "Pnma", "share_of_atoms": 0.188, "formation_energy_eV_per_atom": -0.205, "structure_is_by_analogy": true}], "energy_above_that_mixture_meV_per_atom": 49}, "structure": {"cell": {"a": 4.647, "c": 22.901}, "sites": [["Sc", "6c", 0, 0, 0.13], ["Sc", "6c", 0, 0, 0.381], ["Mg", "3a", 0, 0, 0], ["Rh", "6c", 0, 0, 0.2526], ["Cu", "3b", 0, 0, 0.5]], "relaxed_in": "r²SCAN", "before_relaxation": {"source": "a calculated one from the Alexandria database", "space_group": "R-3m", "cell": {"a": 4.678, "c": 22.99}, "sites": [["Sc", "6c", 0, 0, 0.1298], ["Sc", "6c", 0, 0, 0.3805], ["Mg", "3a", 0, 0, 0], ["Rh", "6c", 0, 0, 0.2529], ["Cu", "3b", 0, 0, 0.5]]}}, "notes_on_the_results": {"notes": ["No lower state came from starting with parallel or opposed spins."]}, "run_times": {"relaxation_and_ground_state": ["The learned potential PET-MAD, first guess at the structure, which DFT may not use (8 atoms): 11 s on 4 vCPUs (Intel Xeon).", "r²SCAN single point, 17 runs: from 7 s (8 atoms, 256 k-points, light settings) to 33 s (8 atoms, 256 k-points, spin-polarised, light settings) on 4 vCPUs, summing to 5.3 min.", "r²SCAN relaxation (8 atoms, 256 k-points, 5 steps): 14 s on 4 vCPUs (AMD EPYC).", "r²SCAN single point with band energies (8 atoms, 338 k-points, bands at 154 k-points): 17 s on 4 vCPUs (AMD EPYC).", "Together these used 24 vCPU-minutes."]}}